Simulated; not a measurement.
{"formula": "LaRhIrGa2", "space_group": "P4/nmm", "property": "electric field gradients and quadrupole couplings", "method": {"name": "r²SCAN", "program": "dft", "known_error": "These runs use's own PAW data, which differ from the ground state's."}, "notes": ["The gradients are for atoms at rest. Vzz is the tensor's principal value of largest size. A coupling is the size of eQVzz/h, for the isotope's tabulated quadrupole moment Q (Stone, IAEA, INDC(NDS)-0833, 2021). A site's number counts its element's sites in the structure's order.", "Spin–orbit coupling is left out, which can move the gradients at and beside Ir. In our tests it moved some heavy elements' by next to nothing, and Bi's in Bi₂Se₃ by over half."], "caution": "Some of these results are doubtful; see the notes after them.", "structure": {"origin_choice": 2, "cell": {"a": 4.328, "c": 10.08}, "sites": [["La", "2c", 0.25, 0.25, 0.2414], ["Rh", "2a", 0.75, 0.25, 0], ["Ir", "2c", 0.25, 0.25, 0.6308], ["Ga", "2b", 0.75, 0.25, 0.5], ["Ga", "2c", 0.25, 0.25, 0.8797]], "relaxed_in": "r²SCAN", "starting_structure": "a calculated one from the Open Quantum Materials Database"}, "values": {"sites": {"La": {"Vzz_1e21_V_per_m2": 1.05, "asymmetry": 0.0, "isotope": "139La", "quadrupole_coupling_size_MHz": 5.24, "highest_NQR_line_MHz": 1.12}, "Rh": {"Vzz_1e21_V_per_m2": 11.1, "asymmetry": 0.0}, "Ir": {"Vzz_1e21_V_per_m2": -13.2, "asymmetry": 0.0, "Vzz_axis": "along c (towards a neighbouring Ga)", "isotope": "191Ir", "quadrupole_coupling_size_MHz": 260, "highest_NQR_line_MHz": 130}, "Ga1": {"Vzz_1e21_V_per_m2": -1.25, "asymmetry": 0.0, "isotope": "69Ga", "quadrupole_coupling_size_MHz": 5.17, "highest_NQR_line_MHz": 2.58}, "Ga2": {"Vzz_1e21_V_per_m2": -4.73, "asymmetry": 0.0, "isotope": "69Ga", "quadrupole_coupling_size_MHz": 19.6, "highest_NQR_line_MHz": 9.78}}}, "ground_state": {"method": "r²SCAN", "program": "dft", "energy_above_hull_meV_per_atom": 0, "magnetic_order": "none"}, "notes_on_the_results": {"notes": ["By Löwdin's projections in the DFT code, Ir's d orbitals hold 8.18 electrons, and dxy + dx²−y² − (dxz + dyz)/2 − dz² is 0.00, with z along the axis of Vzz. These counts move charge from anions to cations, so they compare only between sites with like neighbours, and to about 0.03 electron. A positive imbalance makes Vzz more positive, but uneven p orbitals, which aren't counted, often outweigh it.", "The gradient at Ir is less sure than the known error says.", "At La, Rh, Ga1 and Ga2, a coarser mesh of k-points may change the gradient by up to a quarter, or by 0.04 × 10²¹ V/m² where it is small."]}, "run_times": {"this_property": ["r²SCAN single point with electric field gradients (10 atoms, 2,048 k-points): 2.1 min on 4 vCPUs (Intel Xeon).", "r²SCAN single point with electric field gradients on a coarser k-mesh as a check (10 atoms, 968 k-points): 53 s on 4 vCPUs (Intel Xeon).", "r²SCAN single point (10 atoms, 486 k-points): 16 s on 4 vCPUs (AMD EPYC).", "Together these used 13 vCPU-minutes."]}}